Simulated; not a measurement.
{"formula": "RuP2", "space_group": "Pnnm", "property": "an insulator's gap by GW with its levels iterated, and r²SCAN's screening held", "method": {"name": "evGW₀, starting from the crystal as relaxed in r²SCAN", "program": "VASP 6.6.1; our DFT code", "as_run": ["evGW₀, by VASP on top of our DFT code's G₀W₀, on the structure that r²SCAN relaxed in our DFT code, without spin–orbit coupling or phonons. The levels in G are iterated, while the orbitals and the screening stay r²SCAN's."], "by_quantity": ["band gap, least direct gap: evGW₀"], "in_general": "The quasiparticle levels are put back into the Green's function until they reproduce themselves, while the orbitals and the screening stay r²SCAN's. That suits s and p semiconductors, and fails where r²SCAN's bands are poor. Spin–orbit coupling and phonons are left out. On nine simple solids it missed measured gaps, with phonons' effect removed, by 0.1 eV on average and 0.4 at worst. Our DFT code calculates the first step and VASP the further cycles. Our own scripts extrapolate the first step in plane waves and k-points, add the cycles' change, and interpolate onto denser bands."}, "notes": ["evGW₀, by VASP on top of our DFT code's G₀W₀, on the structure that r²SCAN relaxed in our DFT code, without spin–orbit coupling or phonons. The levels in G are iterated, while the orbitals and the screening stay r²SCAN's."], "values": {"band_gap_by_evGW₀_in_eV": 0.98, "least_direct_gap_by_evGW₀_in_eV": 1.41}, "structure": {"cell": {"a": 5.116, "b": 5.902, "c": 2.896}, "sites": [["Ru", "2a", 0, 0, 0], ["P", "4g", 0.1628, 0.3736, 0]], "relaxed_in": "r²SCAN", "starting_structure": "a measured one from the Crystallography Open Database"}, "notes_on_the_results": {"notes": ["Band gap by evGW₀: 0.98 eV, indirect, from a point near k = (0.49, 0.5, 0.14) to a point near k = (0, 0, 0.22). The least direct gap is 1.41 eV, at a point near k = (0, 0.25, 0.22). Here k is in the reciprocal axes of the conventional cell.", "Between the two edge states r²SCAN gives a gap of 0.61 eV, one step of GW from it gives 0.95 and evGW₀ gives 0.98.", "One step keeps only the share Z of the correction, 0.78 at the top and 0.76 at the bottom, and iterating the levels restores part of the rest.", "Convergence: the first step is our DFT code's, extrapolated in its k-mesh and basis, with a remainder that is fitted to higher cutoffs in small cells. What the cycles add to it is VASP's, on 32 k-points with the screening cut off at 100 eV. The numerical error is about ±0.12 eV, its largest part from the first step's extrapolations."], "on_the_method": {"caveats": ["The numerical error is about ±0.12 eV, its largest part from the first step's extrapolations."], "uncertainty_of_the_calculation": {"band gap": "0.12 eV"}}}, "run_times": {"this_calculation": ["Our DFT code, G₀W₀@r²SCAN quasiparticle energies with their ground state, 6 runs (6 atoms): from 6 s (4 k-points, 225 bands, 100 eV screening cutoff) to 42 s (128 k-points, 225 bands, 100 eV screening cutoff) on 4 vCPUs (Intel Xeon), summing to 2.2 min.", "Our DFT code, r²SCAN single point with band energies, 2 runs (6 atoms, 270 k-points): 6 s (bands at 2 k-points) and 8 s (bands at 34 k-points) on 4 vCPUs (Intel Xeon)."]}}